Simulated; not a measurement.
{"formula": "Ti2FePtSb2", "space_group": "I-42d", "property": "relaxed structure and formation energy", "method": {"name": "r²SCAN", "program": "dft", "known_error": "On compounds other than oxides and halides in our tests, it missed measured formation enthalpies by 0.06 eV per atom and volumes by 1.6% on average. Its competing phases and elements may have used one too. Put on one zero, their energies agreed within 0.13 meV per atom in nine of ten, but about one magnetic run in fifty ended in another state."}, "notes": ["A learned potential took the relaxation's first steps, and DFT finished it. No distortion of lower symmetry was looked for, except any that an order of spins or orbitals brings, so the crystal may be unstable against one.", "The values with spin–orbit coupling rest on a further run, with no atom moved. All the others leave it out.", "The hull is built from a list of measured and predicted phases of these elements, in the same method. Most of those were relaxed by a learned potential and then loosely by DFT, which in a few left the potential's cell as it was.", "In our tests the cohesive energies of 22 transition metals missed by 0.4 eV per atom on average, and a compound carries its elements' errors in proportion.", "Our list of phases has no other structure of this formula, so none was compared.", "r²SCAN puts the magnetic metals Cr, Fe and Co too low in energy beside many of their compounds, so one that has been made can seem unstable, most of all where that element is among its competing phases. In our tests, the formation energies of CoSb, Co₂P, Zr₂Co, HfCo₂, FeGe, FeSi and Cr₃Si lay about 0.1 to 0.2 eV per atom above measured ones, but those of Pt's alloys with Cr or Fe (CrPt₃, FePt, FePt₃ and Fe₃Pt) lay about as far below."], "caution": "Some of these results are doubtful; see the notes after them.", "structure": {"cell": {"a": 6.056, "c": 11.966}, "sites": [["Ti", "8d", 0.2374, 0.25, 0.125], ["Fe", "4a", 0, 0, 0], ["Pt", "4b", 0, 0, 0.5], ["Sb", "8d", 0.769, 0.25, 0.125]], "relaxed_in": "r²SCAN", "before_relaxation": {"source": "a calculated one from the Open Quantum Materials Database", "space_group": "I-42d", "cell": {"a": 6.09, "c": 12.014}, "sites": [["Ti", "8d", 0.237, 0.25, 0.125], ["Fe", "4a", 0, 0, 0], ["Pt", "4b", 0, 0, 0.5], ["Sb", "8d", 0.7689, 0.25, 0.125]]}}, "values": {"formation_energy_eV_per_atom": -0.692, "energy_above_hull_meV_per_atom": 0, "cohesive_energy_eV_per_atom": 4.83, "band_gap_eV": 1.05, "gap_is_direct": true, "least_direct_gap_eV": 1.05, "density_g_per_cm3": 8.93, "volume_Å3_per_atom": 18.29, "magnetic_order": "none", "formation_energy_with_spin_orbit_eV_per_atom": -0.686, "band_gap_with_spin_orbit_eV": 1.0, "least_direct_gap_with_spin_orbit_eV": 1.0, "dimensions_of_bonding": 3, "is_polar": false, "nearest_neighbours_Å": {"Fe–Sb": 2.55, "Ti–Fe": 2.57, "Ti–Pt": 2.66}, "neighbours": {"Ti": "2 Fe at 2.57 Å, 2 Pt at 2.66 Å and 6 Sb at 2.84 to 3.22 Å", "Fe": "4 Sb at 2.55 Å and 4 Ti at 2.57 Å", "Pt": "4 Ti at 2.66 Å and 4 Sb at 2.68 Å", "Sb": "2 Fe at 2.55 Å, 2 Pt at 2.68 Å and 6 Ti at 2.84 to 3.22 Å"}, "lowest_mixture_of_other_formulas": [{"formula": "Ti3Pt4Sb4", "space_group": "I-42m", "share_of_atoms": 0.458, "formation_energy_eV_per_atom": -0.875, "structure_is_from": "OQMD"}, {"formula": "TiSb", "space_group": "P6_3/mmc", "share_of_atoms": 0.333, "formation_energy_eV_per_atom": -0.567, "structure_is_from": "the Materials Project"}, {"formula": "TiFe2", "space_group": "Fd-3m", "share_of_atoms": 0.125, "formation_energy_eV_per_atom": -0.218, "structure_is_by_analogy": true}, {"formula": "Fe", "share_of_atoms": 0.083}], "energy_above_that_mixture_meV_per_atom": -75}, "notes_on_the_results": {"notes": ["The formation energy is relative to ω-Ti (lower in r²SCAN than its usual form), ferromagnetic bcc Fe, fcc Pt and rhombohedral Sb.", "The TiFe₂ in the mixture lies 7 meV per atom below a measured form, which is in space group P6_3/mmc (COD 1539904).", "The relaxed crystal is itself among the listed phases, one from OQMD.", "No moments survive from a start with parallel spins.", "The band gap is direct, at Γ.", "Without spin–orbit coupling, a narrow gap in r²SCAN of a compound of Sb, Te, Hg or Tl can be too wide as well as too narrow."]}, "run_times": {"relaxation_and_ground_state": ["The learned potential PET-OMat, first guess at the structure, which DFT may not use (12 atoms): 10 s on 4 vCPUs (AMD EPYC).", "r²SCAN single point, 3 runs (12 atoms): from 10 s (32 k-points) to 81 s (75 k-points, spin-polarised) on 4 vCPUs (AMD EPYC), summing to 2.0 min.", "r²SCAN relaxation (12 atoms, 75 k-points, 4 steps): 16 s on 4 vCPUs (AMD EPYC).", "r²SCAN single point with band energies, 2 runs (12 atoms, 75 k-points): 21 s (bands at 27 k-points) and 31 s (bands at 49 k-points) on 4 vCPUs (AMD EPYC).", "r²SCAN+SOC single point with band energies (12 atoms, 32 k-points, bands at 8 k-points): 47 s on 4 vCPUs (AMD EPYC).", "Together these used 16 vCPU-minutes."]}}